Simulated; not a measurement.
{"formula": "YP3O9", "space_group": "P2_1/m", "property": "infrared spectrum", "method": {"name": "r²SCAN, from the harmonic vibrations at Γ and the Born charges", "program": "dft", "known_error": "In our tests of r²SCAN on 200 measured infrared and Raman lines of 41 crystals, half of the frequencies were within 1.6% and nine in ten within 7%, soft ones worst, but no intensity was compared with a measurement."}, "notes": ["By symmetry, the optical modes are 43Ag + 35Bg, seen in Raman spectra alone; and 34Au + 41Bu, seen in infrared spectra alone.", "Only a few kinds of bond are examined in naming a mode's motion, so it may also stretch others.", "The lines are at their harmonic, transverse frequencies. Stability away from Γ wasn't calculated. Intensities are areas, averaged over directions and for a mole of the formula as it's written. A relative one has the largest as 100, and is null where symmetry forbids the line. Brackets give the direction of the field that is absorbed. Only the main shares of the kinetic energy are given.", "The remaining notes are on the crystal's structure and ground state.", "The gap in r²SCAN is typically 20 to 30% too narrow, by our tests."], "caution": "Some of these results are doubtful; see the notes after them.", "structure": {"cell": {"a": 7.008, "b": 9.714, "c": 11.047, "beta": 91.86}, "sites": [["Y", "2e", 0.1731, 0.25, 0.4633], ["Y", "2e", 0.3117, 0.25, 0.9815], ["P", "2e", 0.6851, 0.25, 0.3727], ["P", "2e", 0.8224, 0.25, 0.8949], ["P", "4f", 0.2663, 0.0102, 0.2326], ["P", "4f", 0.3271, 0.0339, 0.716], ["O", "2e", 0.4904, 0.25, 0.4228], ["O", "2e", 0.626, 0.25, 0.9424], ["O", "2e", 0.8524, 0.25, 0.4595], ["O", "2e", 0.989, 0.25, 0.9816], ["O", "4f", 0.1492, 0.0864, 0.32], ["O", "4f", 0.151, 0.6251, 0.1974], ["O", "4f", 0.2292, 0.0911, 0.6057], ["O", "4f", 0.2804, 0.0902, 0.8363], ["O", "4f", 0.2959, 0.6279, 0.723], ["O", "4f", 0.3279, 0.0839, 0.122], ["O", "4f", 0.449, 0.5503, 0.3052]], "relaxed_in": "r²SCAN", "starting_structure": "a measured one from the Crystallography Open Database"}, "values": {"infrared_active_lines": 75, "strongest_line_cm-1": 1031, "its_intensity_km_per_mol": 1395, "total_intensity_km_per_mol": 10464, "highest_polar_longitudinal_frequency_cm-1": 1342, "lines": [{"frequency_cm-1": 34, "symmetry": "Bg", "relative_intensity": null, "raman_active": true, "kinetic_energy": "O 68%, Y 18%"}, {"frequency_cm-1": 55, "symmetry": "Ag", "relative_intensity": null, "raman_active": true, "kinetic_energy": "O 42%, Y 33%, P 25%"}, {"frequency_cm-1": 60, "symmetry": "Bg", "relative_intensity": null, "raman_active": true, "kinetic_energy": "O 51%, Y 25%, P 23%"}, {"frequency_cm-1": 72, "symmetry": "Bg", "relative_intensity": null, "raman_active": true, "kinetic_energy": "O 77%, P 19%"}, {"frequency_cm-1": 78, "symmetry": "Ag", "relative_intensity": null, "raman_active": true, "kinetic_energy": "O 57%, Y 25%, P 19%"}, {"frequency_cm-1": 81, "symmetry": "Au (∥ b)", "relative_intensity": 0, "raman_active": false, "kinetic_energy": "O 82%, P 18%"}, {"frequency_cm-1": 82, "symmetry": "Bg", "relative_intensity": null, "raman_active": true, "kinetic_energy": "O 68%, P 31%"}, {"frequency_cm-1": 83, "symmetry": "Bu (⊥ b)", "relative_intensity": 0, "raman_active": false, "kinetic_energy": "Y 56%, O 32%"}, {"frequency_cm-1": 83, "symmetry": "Au (∥ b)", "relative_intensity": 0, "raman_active": false, "kinetic_energy": "O 80%"}, {"frequency_cm-1": 85, "symmetry": "Ag", "relative_intensity": null, "raman_active": true, "kinetic_energy": "Y 56%, O 31%"}, {"frequency_cm-1": 98, "symmetry": "Au (∥ b)", "relative_intensity": 0, "raman_active": false, "kinetic_energy": "O 71%, P 29%"}, {"frequency_cm-1": 101, "symmetry": "Au (∥ b)", "relative_intensity": 0, "raman_active": false, "kinetic_energy": "O 82%"}, {"frequency_cm-1": 102, "symmetry": "Ag", "relative_intensity": null, "raman_active": true, "kinetic_energy": "O 63%, P 26%"}, {"frequency_cm-1": 113, "symmetry": "Bu (⊥ b)", "relative_intensity": 0, "raman_active": false, "kinetic_energy": "O 75%"}, {"frequency_cm-1": 113, "symmetry": "Bg", "relative_intensity": null, "raman_active": true, "kinetic_energy": "O 72%, P 15%"}, {"frequency_cm-1": 115, "symmetry": "Ag", "relative_intensity": null, "raman_active": true, "kinetic_energy": "O 61%, Y 21%, P 18%"}, {"frequency_cm-1": 119, "symmetry": "Au (∥ b)", "relative_intensity": 0, "raman_active": false, "kinetic_energy": "O 79%, Y 16%"}, {"frequency_cm-1": 123, "symmetry": "Bu (⊥ b)", "relative_intensity": 0, "raman_active": false, "kinetic_energy": "O 76%, P 18%"}, {"frequency_cm-1": 124, "symmetry": "Ag", "relative_intensity": null, "raman_active": true, "kinetic_energy": "O 68%, P 23%"}, {"frequency_cm-1": 126, "symmetry": "Bu (⊥ b)", "relative_intensity": 2, "raman_active": false, "kinetic_energy": "O 72%, P 19%"}, {"frequency_cm-1": 128, "symmetry": "Au (∥ b)", "relative_intensity": 0, "raman_active": false, "kinetic_energy": "O 56%, Y 31%"}, {"frequency_cm-1": 129, "symmetry": "Bg", "relative_intensity": null, "raman_active": true, "kinetic_energy": "O 84%"}, {"frequency_cm-1": 133, "symmetry": "Ag", "relative_intensity": null, "raman_active": true, "kinetic_energy": "O 72%, P 20%"}, {"frequency_cm-1": 133, "symmetry": "Bu (⊥ b)", "relative_intensity": 2, "raman_active": false, "kinetic_energy": "O 59%, Y 21%, P 20%"}, {"frequency_cm-1": 134, "symmetry": "Bg", "relative_intensity": null, "raman_active": true, "kinetic_energy": "O 77%, P 20%"}, {"frequency_cm-1": 145, "symmetry": "Bu (⊥ b)", "relative_intensity": 0, "raman_active": false, "kinetic_energy": "O 82%"}, {"frequency_cm-1": 148, "symmetry": "Au (∥ b)", "relative_intensity": 0, "raman_active": false, "kinetic_energy": "O 81%, P 19%"}, {"frequency_cm-1": 150, "symmetry": "Bg", "relative_intensity": null, "raman_active": true, "kinetic_energy": "O 81%, P 18%"}, {"frequency_cm-1": 159, "symmetry": "Ag", "relative_intensity": null, "raman_active": true, "kinetic_energy": "O 70%, Y 18%"}, {"frequency_cm-1": 162, "symmetry": "Bg", "relative_intensity": null, "raman_active": true, "kinetic_energy": "O 79%"}, {"frequency_cm-1": 163, "symmetry": "Au (∥ b)", "relative_intensity": 1, "raman_active": false, "kinetic_energy": "O 76%, P 15%"}, {"frequency_cm-1": 168, "symmetry": "Ag", "relative_intensity": null, "raman_active": true, "kinetic_energy": "O 76%, P 15%"}, {"frequency_cm-1": 174, "symmetry": "Bu (⊥ b)", "relative_intensity": 0, "raman_active": false, "kinetic_energy": "O 67%, Y 24%"}, {"frequency_cm-1": 178, "symmetry": "Ag", "relative_intensity": null, "raman_active": true, "kinetic_energy": "Y 51%, O 36%"}, {"frequency_cm-1": 185, "symmetry": "Au (∥ b)", "relative_intensity": 0, "raman_active": false, "kinetic_energy": "O 68%, Y 27%"}, {"frequency_cm-1": 191, "symmetry": "Bg", "relative_intensity": null, "raman_active": true, "kinetic_energy": "O 60%, Y 38%"}, {"frequency_cm-1": 201, "symmetry": "Ag", "relative_intensity": null, "raman_active": true, "kinetic_energy": "O 47%, Y 45%"}, {"frequency_cm-1": 203, "symmetry": "Bu (⊥ b)", "relative_intensity": 2, "raman_active": false, "kinetic_energy": "Y 43%, O 41%, P 15%"}, {"frequency_cm-1": 206, "symmetry": "Bu (⊥ b)", "relative_intensity": 16, "raman_active": false, "kinetic_energy": "Y 54%, O 37%"}, {"frequency_cm-1": 217, "symmetry": "Au (∥ b)", "relative_intensity": 13, "raman_active": false, "kinetic_energy": "Y 53%, O 36%"}, {"frequency_cm-1": 217, "symmetry": "Bg", "relative_intensity": null, "raman_active": true, "kinetic_energy": "O 56%, Y 37%"}, {"frequency_cm-1": 226, "symmetry": "Ag", "relative_intensity": null, "raman_active": true, "kinetic_energy": "O 88%"}, {"frequency_cm-1": 234, "symmetry": "Bu (⊥ b)", "relative_intensity": 3, "raman_active": false, "kinetic_energy": "O 86%"}, {"frequency_cm-1": 248, "symmetry": "Au (∥ b)", "relative_intensity": 2, "raman_active": false, "kinetic_energy": "O 85%"}, {"frequency_cm-1": 252, "symmetry": "Bu (⊥ b)", "relative_intensity": 7, "raman_active": false, "kinetic_energy": "O 69%, Y 18%"}, {"frequency_cm-1": 255, "symmetry": "Ag", "relative_intensity": null, "raman_active": true, "kinetic_energy": "O 63%, Y 28%"}, {"frequency_cm-1": 256, "symmetry": "Bg", "relative_intensity": null, "raman_active": true, "kinetic_energy": "O 87%"}, {"frequency_cm-1": 267, "symmetry": "Ag", "relative_intensity": null, "raman_active": true, "kinetic_energy": "O 72%, Y 16%"}, {"frequency_cm-1": 268, "symmetry": "Bu (⊥ b)", "relative_intensity": 8, "raman_active": false, "kinetic_energy": "O 75%"}, {"frequency_cm-1": 274, "symmetry": "Ag", "relative_intensity": null, "raman_active": true, "kinetic_energy": "O 65%, Y 22%"}, {"frequency_cm-1": 280, "symmetry": "Bu (⊥ b)", "relative_intensity": 4, "raman_active": false, "kinetic_energy": "O 55%, Y 32%"}, {"frequency_cm-1": 285, "symmetry": "Au (∥ b)", "relative_intensity": 1, "raman_active": false, "kinetic_energy": "O 90%"}, {"frequency_cm-1": 292, "symmetry": "Bg", "relative_intensity": null, "raman_active": true, "kinetic_energy": "O 92%"}, {"frequency_cm-1": 301, "symmetry": "Ag", "relative_intensity": null, "raman_active": true, "kinetic_energy": "O 69%, P 18%"}, {"frequency_cm-1": 301, "symmetry": "Bu (⊥ b)", "relative_intensity": 4, "raman_active": false, "kinetic_energy": "O 75%, P 15%"}, {"frequency_cm-1": 304, "symmetry": "Au (∥ b)", "relative_intensity": 0, "raman_active": false, "kinetic_energy": "O 96%"}, {"frequency_cm-1": 315, "symmetry": "Bg", "relative_intensity": null, "raman_active": true, "kinetic_energy": "O 81%"}, {"frequency_cm-1": 323, "symmetry": "Bu (⊥ b)", "relative_intensity": 0, "raman_active": false, "kinetic_energy": "O 84%"}, {"frequency_cm-1": 326, "symmetry": "Au (∥ b)", "relative_intensity": 0, "raman_active": false, "kinetic_energy": "O 94%"}, {"frequency_cm-1": 327, "symmetry": "Ag", "relative_intensity": null, "raman_active": true, "kinetic_energy": "O 82%"}, {"frequency_cm-1": 328, "symmetry": "Bg", "relative_intensity": null, "raman_active": true, "kinetic_energy": "O 91%"}, {"frequency_cm-1": 337, "symmetry": "Ag", "relative_intensity": null, "raman_active": true, "kinetic_energy": "O 86%"}, {"frequency_cm-1": 347, "symmetry": "Bu (⊥ b)", "relative_intensity": 0, "raman_active": false, "kinetic_energy": "O 75%"}, {"frequency_cm-1": 369, "symmetry": "Au (∥ b)", "relative_intensity": 8, "raman_active": false, "kinetic_energy": "O 94%"}, {"frequency_cm-1": 372, "symmetry": "Bg", "relative_intensity": null, "raman_active": true, "kinetic_energy": "O 91%"}, {"frequency_cm-1": 378, "symmetry": "Au (∥ b)", "relative_intensity": 0, "raman_active": false, "kinetic_energy": "O 84%"}, {"frequency_cm-1": 382, "symmetry": "Bg", "relative_intensity": null, "raman_active": true, "kinetic_energy": "O 81%"}, {"frequency_cm-1": 382, "symmetry": "Bu (⊥ b)", "relative_intensity": 2, "raman_active": false, "kinetic_energy": "O 83%"}, {"frequency_cm-1": 384, "symmetry": "Ag", "relative_intensity": null, "raman_active": true, "kinetic_energy": "O 85%"}, {"frequency_cm-1": 399, "symmetry": "Au (∥ b)", "relative_intensity": 7, "raman_active": false, "kinetic_energy": "O 84%"}, {"frequency_cm-1": 400, "symmetry": "Bu (⊥ b)", "relative_intensity": 2, "raman_active": false, "kinetic_energy": "O 89%"}, {"frequency_cm-1": 400, "symmetry": "Ag", "relative_intensity": null, "raman_active": true, "kinetic_energy": "O 88%"}, {"frequency_cm-1": 401, "symmetry": "Bg", "relative_intensity": null, "raman_active": true, "kinetic_energy": "O 85%"}, {"frequency_cm-1": 407, "symmetry": "Bu (⊥ b)", "relative_intensity": 0, "raman_active": false, "kinetic_energy": "O 86%"}, {"frequency_cm-1": 408, "symmetry": "Ag", "relative_intensity": null, "raman_active": true, "kinetic_energy": "O 85%"}, {"frequency_cm-1": 417, "symmetry": "Bg", "relative_intensity": null, "raman_active": true, "kinetic_energy": "O 83%, P 17%"}, {"frequency_cm-1": 419, "symmetry": "Au (∥ b)", "relative_intensity": 0, "raman_active": false, "kinetic_energy": "O 82%, P 16%"}, {"frequency_cm-1": 439, "symmetry": "Au (∥ b)", "relative_intensity": 12, "raman_active": false, "kinetic_energy": "O 58%, P 40%"}, {"frequency_cm-1": 442, "symmetry": "Bg", "relative_intensity": null, "raman_active": true, "kinetic_energy": "O 58%, P 41%"}, {"frequency_cm-1": 459, "symmetry": "Ag", "relative_intensity": null, "raman_active": true, "kinetic_energy": "O 84%, P 15%"}, {"frequency_cm-1": 459, "symmetry": "Au (∥ b)", "relative_intensity": 30, "raman_active": false, "kinetic_energy": "O 62%, P 38%"}, {"frequency_cm-1": 459, "symmetry": "Bu (⊥ b)", "relative_intensity": 1, "raman_active": false, "kinetic_energy": "O 83%, P 16%"}, {"frequency_cm-1": 461, "symmetry": "Bg", "relative_intensity": null, "raman_active": true, "kinetic_energy": "O 59%, P 40%"}, {"frequency_cm-1": 482, "symmetry": "Bu (⊥ b)", "relative_intensity": 20, "raman_active": false, "kinetic_energy": "O 69%, P 30%"}, {"frequency_cm-1": 485, "symmetry": "Ag", "relative_intensity": null, "raman_active": true, "kinetic_energy": "O 70%, P 27%"}, {"frequency_cm-1": 490, "symmetry": "Bg", "relative_intensity": null, "raman_active": true, "kinetic_energy": "O 73%, P 27%"}, {"frequency_cm-1": 490, "symmetry": "Au (∥ b)", "relative_intensity": 3, "raman_active": false, "kinetic_energy": "O 72%, P 26%"}, {"frequency_cm-1": 503, "symmetry": "Bu (⊥ b)", "relative_intensity": 6, "raman_active": false, "kinetic_energy": "O 65%, P 34%"}, {"frequency_cm-1": 505, "symmetry": "Ag", "relative_intensity": null, "raman_active": true, "kinetic_energy": "O 63%, P 34%"}, {"frequency_cm-1": 517, "symmetry": "Ag", "relative_intensity": null, "raman_active": true, "kinetic_energy": "O 63%, P 35%"}, {"frequency_cm-1": 519, "symmetry": "Bu (⊥ b)", "relative_intensity": 7, "raman_active": false, "kinetic_energy": "O 66%, P 32%"}, {"frequency_cm-1": 521, "symmetry": "Ag", "relative_intensity": null, "raman_active": true, "kinetic_energy": "O 62%, P 38%"}, {"frequency_cm-1": 525, "symmetry": "Bu (⊥ b)", "relative_intensity": 8, "raman_active": false, "kinetic_energy": "O 62%, P 36%"}, {"frequency_cm-1": 528, "symmetry": "Bg", "relative_intensity": null, "raman_active": true, "kinetic_energy": "O 85%"}, {"frequency_cm-1": 530, "symmetry": "Au (∥ b)", "relative_intensity": 1, "raman_active": false, "kinetic_energy": "O 83%, P 16%"}, {"frequency_cm-1": 541, "symmetry": "Ag", "relative_intensity": null, "raman_active": true, "kinetic_energy": "O 63%, P 35%"}, {"frequency_cm-1": 544, "symmetry": "Bu (⊥ b)", "relative_intensity": 2, "raman_active": false, "kinetic_energy": "O 60%, P 38%"}, {"frequency_cm-1": 567, "symmetry": "Au (∥ b)", "relative_intensity": 0, "raman_active": false, "kinetic_energy": "O 76%, P 22%"}, {"frequency_cm-1": 568, "symmetry": "Bg", "relative_intensity": null, "raman_active": true, "kinetic_energy": "O 78%, P 21%"}, {"frequency_cm-1": 581, "symmetry": "Ag", "relative_intensity": null, "raman_active": true, "kinetic_energy": "O 71%, P 28%"}, {"frequency_cm-1": 582, "symmetry": "Bu (⊥ b)", "relative_intensity": 3, "raman_active": false, "kinetic_energy": "O 71%, P 28%"}, {"frequency_cm-1": 588, "symmetry": "Ag", "relative_intensity": null, "raman_active": true, "kinetic_energy": "O 71%, P 29%"}, {"frequency_cm-1": 589, "symmetry": "Bu (⊥ b)", "relative_intensity": 2, "raman_active": false, "kinetic_energy": "O 70%, P 29%"}, {"frequency_cm-1": 596, "symmetry": "Au (∥ b)", "relative_intensity": 2, "raman_active": false, "kinetic_energy": "O 68%, P 32%"}, {"frequency_cm-1": 604, "symmetry": "Bg", "relative_intensity": null, "raman_active": true, "kinetic_energy": "O 67%, P 31%"}, {"frequency_cm-1": 692, "symmetry": "Au (∥ b)", "relative_intensity": 2, "raman_active": false, "kinetic_energy": "P 55%, O 45%"}, {"frequency_cm-1": 695, "symmetry": "Ag", "relative_intensity": null, "raman_active": true, "kinetic_energy": "O 59%, P 41%"}, {"frequency_cm-1": 697, "symmetry": "Bg", "relative_intensity": null, "raman_active": true, "kinetic_energy": "P 53%, O 46%"}, {"frequency_cm-1": 705, "symmetry": "Bu (⊥ b)", "relative_intensity": 0, "raman_active": false, "kinetic_energy": "O 61%, P 38%"}, {"frequency_cm-1": 736, "symmetry": "Bu (⊥ b)", "relative_intensity": 10, "raman_active": false, "kinetic_energy": "O 58%, P 42%"}, {"frequency_cm-1": 742, "symmetry": "Ag", "relative_intensity": null, "raman_active": true, "kinetic_energy": "O 57%, P 42%"}, {"frequency_cm-1": 753, "symmetry": "Bg", "relative_intensity": null, "raman_active": true, "kinetic_energy": "P 69%, O 31%"}, {"frequency_cm-1": 753, "symmetry": "Au (∥ b)", "relative_intensity": 0, "raman_active": false, "kinetic_energy": "P 68%, O 31%"}, {"frequency_cm-1": 788, "symmetry": "Bu (⊥ b)", "relative_intensity": 4, "raman_active": false, "kinetic_energy": "P 55%, O 45%", "motion": "stretches P–O"}, {"frequency_cm-1": 793, "symmetry": "Au (∥ b)", "relative_intensity": 4, "raman_active": false, "kinetic_energy": "P 75%, O 25%", "motion": "stretches P–O"}, {"frequency_cm-1": 794, "symmetry": "Ag", "relative_intensity": null, "raman_active": true, "kinetic_energy": "P 53%, O 47%", "motion": "stretches P–O"}, {"frequency_cm-1": 796, "symmetry": "Bg", "relative_intensity": null, "raman_active": true, "kinetic_energy": "P 74%, O 25%", "motion": "stretches P–O"}, {"frequency_cm-1": 910, "symmetry": "Bg", "relative_intensity": null, "raman_active": true, "kinetic_energy": "O 86%", "motion": "stretches P–O"}, {"frequency_cm-1": 911, "symmetry": "Au (∥ b)", "relative_intensity": 53, "raman_active": false, "kinetic_energy": "O 86%", "motion": "stretches P–O"}, {"frequency_cm-1": 969, "symmetry": "Bu (⊥ b)", "relative_intensity": 78, "raman_active": false, "kinetic_energy": "O 82%, P 18%", "motion": "stretches P–O"}, {"frequency_cm-1": 974, "symmetry": "Ag", "relative_intensity": null, "raman_active": true, "kinetic_energy": "O 81%, P 19%", "motion": "stretches P–O"}, {"frequency_cm-1": 977, "symmetry": "Au (∥ b)", "relative_intensity": 4, "raman_active": false, "kinetic_energy": "O 79%, P 21%", "motion": "stretches P–O"}, {"frequency_cm-1": 988, "symmetry": "Bg", "relative_intensity": null, "raman_active": true, "kinetic_energy": "O 77%, P 23%", "motion": "stretches P–O"}, {"frequency_cm-1": 1027, "symmetry": "Bg", "relative_intensity": null, "raman_active": true, "kinetic_energy": "O 78%, P 22%", "motion": "stretches P–O"}, {"frequency_cm-1": 1031, "symmetry": "Au (∥ b)", "relative_intensity": 100, "raman_active": false, "kinetic_energy": "O 77%, P 23%", "motion": "stretches P–O"}, {"frequency_cm-1": 1064, "symmetry": "Ag", "relative_intensity": null, "raman_active": true, "kinetic_energy": "O 75%, P 25%", "motion": "stretches P–O"}, {"frequency_cm-1": 1079, "symmetry": "Bu (⊥ b)", "relative_intensity": 0, "raman_active": false, "kinetic_energy": "O 75%, P 25%", "motion": "stretches P–O"}, {"frequency_cm-1": 1085, "symmetry": "Ag", "relative_intensity": null, "raman_active": true, "kinetic_energy": "O 78%, P 22%", "motion": "stretches P–O"}, {"frequency_cm-1": 1092, "symmetry": "Bu (⊥ b)", "relative_intensity": 7, "raman_active": false, "kinetic_energy": "O 97%", "motion": "stretches P–O"}, {"frequency_cm-1": 1093, "symmetry": "Ag", "relative_intensity": null, "raman_active": true, "kinetic_energy": "O 92%", "motion": "stretches P–O"}, {"frequency_cm-1": 1115, "symmetry": "Au (∥ b)", "relative_intensity": 34, "raman_active": false, "kinetic_energy": "O 84%, P 16%", "motion": "stretches P–O"}, {"frequency_cm-1": 1117, "symmetry": "Ag", "relative_intensity": null, "raman_active": true, "kinetic_energy": "O 88%", "motion": "stretches P–O"}, {"frequency_cm-1": 1117, "symmetry": "Bg", "relative_intensity": null, "raman_active": true, "kinetic_energy": "O 84%, P 16%", "motion": "stretches P–O"}, {"frequency_cm-1": 1119, "symmetry": "Bu (⊥ b)", "relative_intensity": 2, "raman_active": false, "kinetic_energy": "O 87%", "motion": "stretches P–O"}, {"frequency_cm-1": 1143, "symmetry": "Bu (⊥ b)", "relative_intensity": 21, "raman_active": false, "kinetic_energy": "O 76%, P 24%", "motion": "stretches P–O"}, {"frequency_cm-1": 1159, "symmetry": "Au (∥ b)", "relative_intensity": 0, "raman_active": false, "kinetic_energy": "O 78%, P 22%", "motion": "stretches P–O"}, {"frequency_cm-1": 1159, "symmetry": "Bg", "relative_intensity": null, "raman_active": true, "kinetic_energy": "O 77%, P 23%", "motion": "stretches P–O"}, {"frequency_cm-1": 1168, "symmetry": "Ag", "relative_intensity": null, "raman_active": true, "kinetic_energy": "O 74%, P 26%", "motion": "stretches P–O"}, {"frequency_cm-1": 1187, "symmetry": "Bu (⊥ b)", "relative_intensity": 3, "raman_active": false, "kinetic_energy": "O 72%, P 28%", "motion": "stretches P–O"}, {"frequency_cm-1": 1197, "symmetry": "Ag", "relative_intensity": null, "raman_active": true, "kinetic_energy": "O 74%, P 26%", "motion": "stretches P–O"}, {"frequency_cm-1": 1200, "symmetry": "Bu (⊥ b)", "relative_intensity": 3, "raman_active": false, "kinetic_energy": "O 70%, P 30%", "motion": "stretches P–O"}, {"frequency_cm-1": 1226, "symmetry": "Ag", "relative_intensity": null, "raman_active": true, "kinetic_energy": "O 56%, P 44%", "motion": "stretches P–O"}, {"frequency_cm-1": 1228, "symmetry": "Bg", "relative_intensity": null, "raman_active": true, "kinetic_energy": "O 57%, P 43%", "motion": "stretches P–O"}, {"frequency_cm-1": 1228, "symmetry": "Bu (⊥ b)", "relative_intensity": 56, "raman_active": false, "kinetic_energy": "O 55%, P 45%", "motion": "stretches P–O"}, {"frequency_cm-1": 1229, "symmetry": "Au (∥ b)", "relative_intensity": 0, "raman_active": false, "kinetic_energy": "O 56%, P 44%", "motion": "stretches P–O"}, {"frequency_cm-1": 1233, "symmetry": "Ag", "relative_intensity": null, "raman_active": true, "kinetic_energy": "O 56%, P 44%", "motion": "stretches P–O"}, {"frequency_cm-1": 1238, "symmetry": "Bu (⊥ b)", "relative_intensity": 70, "raman_active": false, "kinetic_energy": "O 55%, P 45%", "motion": "stretches P–O"}, {"frequency_cm-1": 1243, "symmetry": "Au (∥ b)", "relative_intensity": 0, "raman_active": false, "kinetic_energy": "O 56%, P 44%", "motion": "stretches P–O"}, {"frequency_cm-1": 1243, "symmetry": "Ag", "relative_intensity": null, "raman_active": true, "kinetic_energy": "O 54%, P 46%", "motion": "stretches P–O"}, {"frequency_cm-1": 1245, "symmetry": "Bu (⊥ b)", "relative_intensity": 99, "raman_active": false, "kinetic_energy": "O 54%, P 46%", "motion": "stretches P–O"}, {"frequency_cm-1": 1252, "symmetry": "Bg", "relative_intensity": null, "raman_active": true, "kinetic_energy": "O 55%, P 45%", "motion": "stretches P–O"}, {"frequency_cm-1": 1298, "symmetry": "Bu (⊥ b)", "relative_intensity": 14, "raman_active": false, "kinetic_energy": "O 59%, P 41%", "motion": "stretches P–O"}, {"frequency_cm-1": 1348, "symmetry": "Ag", "relative_intensity": null, "raman_active": true, "kinetic_energy": "O 57%, P 43%", "motion": "stretches P–O"}]}, "ground_state": {"method": "r²SCAN", "program": "dft", "energy_above_hull_meV_per_atom": 0, "magnetic_order": "none"}, "notes_on_the_results": {"notes": ["The second strongest line, at 1245 cm⁻¹, is 99% as strong as the strongest, so a small error could make them change places.", "The Born charges, as means over directions and each element's atoms, are 4.06 for Y, 3.66 for P and −1.67 for O. A line's dipole needn't follow from the mean Born charges, since their principal values run from −3.34 to −0.82 for O."]}, "run_times": {"this_property": ["r²SCAN DFPT Γ-point phonons, permittivity and Born charges with their ground state (52 atoms, 12 k-points, further k-points of its own for the field's response): 3.5 min on 16 vCPUs (AMD EPYC)."]}}